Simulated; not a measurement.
{"formula": "Ba8Sb5I", "space_group": "I-4", "property": "Mössbauer parameters", "of": {"nucleus": "121Sb"}, "method": {"name": "r²SCAN+rVV10", "program": "dft", "known_error": "In our tests its isomer shifts missed 16 measured ones by 0.5 mm/s on average, and its quadrupole couplings missed 83 measured ones of various elements, three of them Sb's, by 10% in the median."}, "notes": ["The parameters are for atoms at rest. Velocities are for the γ ray of 37.13 keV. The coupling is eQVzz, for the ground level's tabulated quadrupole moment Q of −543 mb (Stone, IAEA, INDC(NDS)-0833, 2021). A site's number counts its element's sites in the structure's order.", "The isomer shift is against InSb, from the density at the nucleus by a straight line that is fitted to the measured shifts of 16 sites. In our tests that line put InSb itself at +0.47 mm/s, and not at zero. How well it ranks similar crystals hasn't been tested.", "Spin–orbit coupling is left out, which can move the gradients at and beside Sb and I. In our tests it moved some heavy elements' by next to nothing, and Bi's in Bi₂Se₃ by over half.", "Where the asymmetry is near 1, the signs and Vzz's axis say little.", "The remaining notes are on the crystal's structure and ground state.", "The gap in r²SCAN+rVV10 is typically 20 to 30% too narrow, by our tests.", "With spin–orbit coupling a gap in r²SCAN+rVV10 is usually too narrow, so it needn't be nearer the real one than the gap without."], "structure": {"cell": {"a": 10.489, "c": 10.463}, "sites": [["Ba", "8g", 0.0726, 0.3154, 0.9358], ["Ba", "8g", 0.0773, 0.1664, 0.3037], ["Sb", "2a", 0, 0, 0], ["Sb", "8g", 0.1306, 0.2478, 0.6208], ["I", "2c", 0, 0.5, 0.25]], "relaxed_in": "r²SCAN+rVV10", "starting_structure": "a calculated one from the Alexandria database"}, "values": {"sites": {"Sb1": {"isomer_shift_mm_per_s": 1.16, "quadrupole_coupling_mm_per_s": -2.77, "Vzz_1e21_V_per_m2": 6.31, "asymmetry": 0, "Vzz_axis": "along c"}, "Sb2": {"isomer_shift_mm_per_s": 1.18, "quadrupole_coupling_mm_per_s": -2.55, "Vzz_1e21_V_per_m2": 5.83, "asymmetry": 0.83, "Vzz_axis": "at 90° to its shortest bond (to Ba)"}}, "mean_isomer_shift_mm_per_s": 1.17}, "ground_state": {"method": "r²SCAN+rVV10", "program": "dft", "energy_above_hull_meV_per_atom": 0, "magnetic_order": "none"}, "notes_on_the_results": {"notes": ["By Löwdin's projections, Sb1's valence shell holds 1.52 s and 3.98 p electrons, of which the p orbital along the axis of Vzz holds 1.30 electrons, and the two across it 1.34 each on average; Sb2's valence shell holds 1.53 s and 4.00 p electrons, of which the p orbital along the axis of Vzz holds 1.33 electrons, and the two across it 1.34 each on average. These counts move charge from anions to cations, so they compare only between sites with like neighbours, and to about 0.03 electron. In our tests an imbalance of under 0.2 electron followed the gradient poorly. In a few test crystals an s electron was worth about −19 mm/s of shift, and a p electron +1."]}, "run_times": {"this_property": ["r²SCAN+rVV10 single point with electric field gradients (14 atoms, 4×4×4 k-mesh): 33 s on 4 vCPUs (Intel Xeon).", "r²SCAN+rVV10 single point (14 atoms, 4×4×4 k-mesh): 95 s on 4 vCPUs (Intel Xeon).", "Together these used 8.5 vCPU-minutes."]}}